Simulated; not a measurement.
{"formula": "C13H12BrF3O2", "space_group": "P2_1", "property": "Bader charges", "method": {"name": "r²SCAN+rVV10, with Bader's analysis of the density", "program": "our DFT code", "known_error": "In our tests on over 100 crystals, our DFT code's and VASP's mean charges of an element differed by 0.01 e in the median, and by about 0.3 e at most, in perchlorates, where our DFT code's match a calculation with all the electrons."}, "notes": ["Sites are numbered by element in the order of the structure's list, and are given only where an element's atoms differ by 0.05 e or more.", "A Bader charge is not an oxidation state: in a salt it's usually smaller, and in an alloy it also counts how the atoms share the space.", "Our own script averages the atoms' charges, and gives any maximum of the density on a bond between two like atoms of a non-metal or metalloid to those atoms.", "The remaining notes are on the crystal's structure and ground state.", "In a crystal of molecules, the gap in r²SCAN+rVV10 was typically 35 to 45% narrower than by G₀W₀ in our tests."], "structure": {"cell": {"a": 5.624, "b": 7.421, "c": 15.333, "beta": 100.75}, "sites": [["C", "2a", 0.0212, 0.0072, 0.3204], ["C", "2a", 0.0372, 0.9712, -0.0011], ["C", "2a", 0.0486, 0.6781, 0.634], ["C", "2a", 0.0496, 1, 0.1596], ["C", "2a", 0.135, 0.0573, 0.2421], ["C", "2a", 0.133, 0.9942, 0.9224], ["C", "2a", 0.1608, 0.0288, 0.0821], ["C", "2a", 0.2063, 0.9014, 0.388], ["C", "2a", 0.2548, 0.7133, 0.3572], ["C", "2a", 0.3582, 0.0748, 0.9301], ["C", "2a", 0.3878, 0.1103, 0.0871], ["C", "2a", 0.4839, 0.6282, 0.4046], ["C", "2a", 0.4861, 0.1341, 0.0115], ["H", "2a", 0.0356, 0.9486, 0.8585], ["H", "2a", 0.1179, 0.423, 0.8525], ["H", "2a", 0.137, 0.4055, 0.006], ["H", "2a", 0.1407, 0.8865, 0.4507], ["H", "2a", 0.1569, 0.2962, 0.7242], ["H", "2a", 0.3015, 0.1347, 0.258], ["H", "2a", 0.3784, 0.9736, 0.4031], ["H", "2a", 0.3387, 0.6968, 0.9844], ["H", "2a", 0.3632, 0.203, 0.6124], ["H", "2a", 0.4965, 0.6428, 0.4761], ["H", "2a", 0.4914, 0.1541, 0.1503], ["H", "2a", 0.4938, 0.4874, 0.3861], ["O", "2a", 0.1155, 0.6371, 0.2983], ["O", "2a", 0.1991, 0.4137, 0.7028], ["Br", "2a", 0.508, 0.0964, 0.8295], ["F", "2a", 0.1541, 0.6374, 0.5638], ["F", "2a", 0.1465, 0.2797, 0.398], ["F", "2a", 0.2057, 0.7802, 0.6887]], "relaxed_in": "r²SCAN+rVV10", "starting_structure": "a measured one from the Crystallography Open Database"}, "values": {"mean_charges_e": {"C": 0.24, "H": 0.12, "O": -1.18, "Br": -0.07, "F": -0.68}, "charges_of_unlike_sites_e": {"C1": 0.63, "C2": -0.04, "C3": 1.85, "C4": -0.02, "C5": -0.08, "C6": 0.01, "C7": 0.01, "C8": -0.05, "C9": 1.04, "C10": -0.14, "C11": -0.03, "C12": -0.07, "C13": 0.0, "H1": 0.1, "H2": 0.07, "H3": 0.07, "H4": 0.07, "H5": 0.62, "H6": 0.06, "H7": 0.06, "H8": 0.09, "H9": 0.09, "H10": 0.05, "H11": 0.07, "H12": 0.06}, "mean_basin_volumes_Å3": {"C": 9.3, "H": 6.1, "O": 16.8, "Br": 34.3, "F": 15.7}}, "ground_state": {"method": "r²SCAN+rVV10", "program": "our DFT code", "energy_above_hull_meV_per_atom": 236, "magnetic_order": "none"}, "notes_on_the_results": {"notes": ["The remaining notes are on the crystal's structure and ground state.", "Its volume ends 9% smaller than in the measured structure from which it began. The calculation leaves out thermal and zero-point expansion."]}, "run_times": {"this_property": ["Our DFT code, r²SCAN+rVV10 single point with Bader charges (62 atoms, 72 k-points): 54 s on 16 vCPUs (Intel Xeon)."]}}